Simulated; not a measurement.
{"material": "amorphous SiO₂/largely crystalline HfO₂ with an oxide layer of 75% Sm and 25% Ga", "family": "dipole layers between amorphous silica and largely crystalline hafnia", "design": {"dopant": "Sm", "codopant": "Ga", "share": 25}, "added_cations_1e14_per_cm2": {"Ga": 1.81, "Sm": 5.44}, "method": "Learned potentials made this structure. NEP89 quenched the two films, and PET-MAD relaxed them, and then, with every mass set to 25 u, melted the middle of the stack at 5000 K, held it at 3200 K for 4.5 ps, cooled it to 1400 K in 9 ps and then to 100 K, and relaxed it. r²SCAN in our DFT code at 500 eV (PAW, Γ point, dipole correction) then relaxed it for up to 12 steps, towards 0.12 eV/Å. Atoms tagged 0 stayed where the potentials put them, and those tagged 2 moved as one body. The undoped stacks' and crystalline oxides' values were calculated beforehand in our DFT code, with the same PAW files. A threshold shift is the vacuum step of a blank, which is the same stack with a layer of HfO₂, less this stack's. The learned potential is poor for open 4f shells, so it melted Y in place of Sm, and only the DFT relaxation tells the two apart. There Sm is trivalent, with its 4f electrons held in the core, so their levels are left out of the gap.", "check_against_measurements": "This method missed its check: for six elements, differences between mean shifts were 0.32 V off, where 0.25 was allowed and predicting no change gives 0.44. That supports a large change's direction, and not its size. The other quantities are unchecked. No measured shift was compared for Ga. No measured shift was compared for Sm.", "limits": "There is no silicon channel, gate metal or fixed charge, and the layer was put at the interface by hand. The potentials have no explicit long-range electrostatics. PET-MAD's energies favour large dipoles more than r²SCAN's do, so it probably exaggerates differences between layers. The slab's free faces can set its gap. The melt's height is fixed by an assumed volume for each oxide, which the added thickness mostly repeats.", "note": "This is one small glass. Its step scatters from glass to glass by 0.6 to 1.2 V, depending on the layer, so only the mean of many is a prediction. A state's shares are as our DFT code divides it among the atoms, and another division would give other shares.", "caution": "Some of these results are doubtful; see the notes after them.", "zero_of_the_shifts": "The blank only adds HfO₂ to HfO₂, which should shift nothing, yet its vacuum step lies 0.26 ± 0.05 V from that of the stack with no layer, for an unknown cause. So the zero of these shifts is unsure by about that much, and those from the blank were mostly more negative than the measured ones.", "threshold_shift_of_all_cells_V": {"mean": -0.354, "standard_error": 0.072, "cells": 126, "mean_from_the_stack_with_no_layer": -0.102}, "r2SCAN": {"vacuum_step_hafnia_less_silica_eV": 0.088, "slab_gap_eV": 3.811, "highest_filled_state_shares": {"O": 0.96, "Si": 0.0, "Hf": 0.04, "Sm": 0.0, "Ga": 0.0}, "lowest_empty_state_shares": {"O": 0.65, "Si": 0.14, "Hf": 0.05, "Sm": 0.1, "Ga": 0.06}, "threshold_shift_V": -1.056, "largest_force_left_eV_per_angstrom": 0.137, "dopants": {"Ga": {"effective_coordination_number": 3.86, "oxygen_bond_angstrom": 1.853, "share_of_its_oxygens_on_Si": 0.5, "share_of_its_oxygens_on_Hf": 0.62}, "Sm": {"effective_coordination_number": 5.02, "oxygen_bond_angstrom": 2.314, "share_of_its_oxygens_on_Si": 0.65, "share_of_its_oxygens_on_Hf": 0.43}}, "Si_O_Si_bridges": 39, "oxygens_on_one_Si": 18, "O_O_bonds": 0}, "structure_from_the_learned_potentials": {"cell_angstrom": [10.5, 10.5, 29.0], "elements": "O O O Si O O Si O O Si Si Si O O Si Si O Si O Si O Si Si Si O O Si O Si O O O Si Si O O Si O O Si O O Si O O O O O O O O O O Si O Si Si O O Si O O O O O O O O Si O O O O Hf Hf O O O O O O O O Hf Hf O O Hf O O O Hf O O O O Hf Hf O O O O Hf O Hf O O O Hf O Hf Hf O O O O O Hf Hf Hf O O O Hf Hf O O Hf O Hf O O O Hf O Hf O O O O Hf O Hf O O O Sm Sm O Sm Ga Sm Ga O O Sm O O O Sm O O O O", "tags": "01101111001111000100001000001101110101111011110100001100111001111000101021211221222121121211111111222211122221221211122112212211122222112112221111111111111111111111", "positions_angstrom": [[9.99, 1.163, 5.285], [6.608, 1.076, 10.805], [0.42, 5.852, 16.143], [6.334, 0.602, 7.075], [10.402, 8.365, 9.231], [9.639, 8.234, 13.009], [8.486, 4.179, 11.85], [0.783, 9.411, 11.397], [8.33, 4.993, 7.777], [7.31, 4.896, 9.041], [0.022, 1.609, 9.109], [3.608, 7.704, 9.16], [9.986, 0.378, 13.139], [0.856, 2.667, 9.969], [10.016, 8.405, 7.665], [2.273, 7.023, 6.895], [2.165, 5.665, 5.997], [6.319, 5.958, 11.515], [5.89, 4.426, 8.361], [10.462, 2.546, 6.074], [2.137, 4.033, 8.066], [7.879, 7.685, 5.851], [4.049, 0.431, 12.993], [8.198, 4.75, 6.16], [9.816, 9.944, 7.165], [5.176, 10.099, 6.523], [4.969, 8.501, 6.745], [7.59, 0.715, 6.056], [5.099, 2.001, 15.335], [6.757, 6.169, 9.953], [8.616, 7.689, 7.289], [7.933, 2.993, 12.742], [1.132, 4.2, 12.253], [9.808, 9.589, 12.107], [2.608, 6.528, 8.42], [7.881, 3.965, 10.277], [9.007, 10.452, 5.84], [5.24, 1.021, 14.036], [3.647, 2.793, 9.588], [7.743, 0.403, 9.94], [4.549, 9.569, 12.237], [3.49, 7.952, 6.3], [4.324, 7.986, 12.131], [8.545, 9.811, 11.028], [9.006, 1.368, 9.592], [2.677, 0.07, 13.818], [8.546, 9.016, 5.088], [7.741, 5.638, 12.317], [6.987, 0.029, 8.44], [0.841, 7.789, 6.944], [8.214, 6.169, 5.318], [1.482, 3.083, 5.713], [4.071, 7.322, 10.657], [1.833, 5.772, 16.996], [6.249, 7.796, 6.007], [5.566, 3.624, 6.962], [2.23, 3.503, 9.606], [9.395, 7.745, 18.059], [0.91, 0.279, 9.146], [2.477, 4.132, 6.481], [10.492, 2.224, 7.657], [6.611, 2.148, 15.927], [3.308, 7.361, 13.194], [2.578, 8.933, 9.414], [5.24, 4.828, 11.919], [5.664, 2.043, 7.275], [4.088, 3.887, 6.334], [4.992, 8.235, 8.334], [1.076, 9.349, 9.806], [6.736, 4.058, 5.914], [2.09, 4.505, 10.934], [9.41, 3.754, 5.73], [3.558, 0.348, 21.898], [8.787, 0.377, 19.794], [2.146, 5.605, 22.383], [2.896, 6.24, 15.816], [2.427, 5.589, 20.276], [8.767, 2.106, 23.863], [8.769, 9.102, 23.864], [4.763, 0.7, 19.253], [1.031, 0.356, 22.098], [6.282, 3.857, 22.098], [0.709, 9.106, 23.91], [4.756, 7.589, 16.575], [10.062, 0.355, 23.49], [8.112, 4.95, 17.553], [3.491, 8.692, 17.765], [2.147, 9.105, 22.384], [9.409, 2.042, 15.523], [8.768, 5.607, 23.865], [1.538, 1.28, 15.594], [2.946, 0.361, 19.707], [7.642, 2.049, 20.272], [7.58, 0.113, 17.995], [7.4, 5.596, 20.172], [6.36, 3.262, 18.45], [7.03, 7.488, 19.509], [8.207, 9.032, 16.7], [8.81, 7.35, 21.906], [3.517, 9.103, 23.856], [8.81, 0.351, 21.907], [0.708, 2.106, 23.911], [3.439, 7.252, 19.537], [5.225, 7.923, 19.842], [0.005, 1.414, 16.946], [6.283, 0.358, 22.098], [3.557, 3.852, 21.9], [1.029, 3.855, 22.095], [4.81, 7.355, 23.485], [4.396, 9.073, 15.333], [7.398, 9.106, 22.391], [2.145, 2.106, 22.383], [7.671, 9.188, 20.253], [5.956, 2.106, 23.911], [10.432, 9.864, 19.57], [8.644, 7.232, 15.607], [2.079, 2.127, 20.17], [4.81, 0.354, 23.484], [10.062, 3.855, 23.489], [0.792, 8.836, 18.136], [2.335, 8.946, 20.111], [1.032, 7.354, 22.097], [6.283, 7.357, 22.1], [8.285, 3.871, 19.483], [4.81, 3.855, 23.484], [5.957, 5.605, 23.912], [6.632, 7.937, 17.485], [2.876, 10.121, 16.082], [5.635, 6.255, 15.189], [7.397, 2.106, 22.39], [3.515, 2.103, 23.854], [3.517, 5.606, 23.855], [0.71, 5.604, 23.91], [10.062, 7.354, 23.489], [9.956, 10.023, 16.91], [1.462, 4.014, 19.614], [3.559, 7.351, 21.899], [4.578, 6.055, 17.991], [7.635, 9.619, 14.875], [8.807, 3.854, 21.907], [7.398, 5.606, 22.392], [5.957, 9.108, 23.911], [6.056, 1.398, 17.995], [9.649, 2.056, 18.657], [10.053, 4.525, 11.895], [4.396, 1.207, 16.584], [5.994, 4.673, 16.859], [3.953, 5.272, 13.924], [1.668, 6.905, 18.178], [1.195, 7.249, 14.332], [1.111, 1.216, 13.787], [7.654, 7.661, 13.824], [9.313, 6.182, 17.007], [10.145, 4.589, 19.48], [4.577, 3.517, 15.147], [8.017, 1.333, 14.161], [1.43, 8.727, 15.934], [3.834, 1.654, 12.038], [1.99, 4.311, 17.695], [5.232, 2.708, 10.891], [5.889, 7.357, 12.312], [1.669, 5.264, 13.384], [1.25, 2.732, 12.876], [1.866, 0.245, 17.925]]}, "structure_after_r2SCAN": {"cell_angstrom": [10.5, 10.5, 29.0], "elements": "O O O Si O O Si O O Si Si Si O O Si Si O Si O Si O Si Si Si O O Si O Si O O O Si Si O O Si O O Si O O Si O O O O O O O O O O Si O Si Si O O Si O O O O O O O O Si O O O O Hf Hf O O O O O O O O Hf Hf O O Hf O O O Hf O O O O Hf Hf O O O O Hf O Hf O O O Hf O Hf Hf O O O O O Hf Hf Hf O O O Hf Hf O O Hf O Hf O O O Hf O Hf O O O O Hf O Hf O O O Sm Sm O Sm Ga Sm Ga O O Sm O O O Sm O O O O", "tags": "01101111001111000100001000001101110101111011110100001100111001111000101021211221222121121211111111222211122221221211122112212211122222112112221111111111111111111111", "positions_angstrom": [[9.99, 1.163, 5.285], [6.644, 0.978, 10.868], [0.572, 5.64, 15.933], [6.334, 0.602, 7.075], [10.416, 8.352, 9.216], [9.578, 8.18, 12.862], [8.488, 4.211, 11.795], [0.858, 9.304, 11.371], [8.33, 4.993, 7.777], [7.31, 4.896, 9.041], [-0.04, 1.628, 9.117], [3.584, 7.73, 9.122], [10.073, 0.31, 13.036], [0.766, 2.717, 9.958], [10.016, 8.405, 7.665], [2.273, 7.023, 6.895], [2.165, 5.665, 5.997], [6.326, 5.994, 11.393], [5.89, 4.426, 8.361], [10.462, 2.546, 6.074], [2.137, 4.033, 8.066], [7.879, 7.685, 5.851], [4.126, 0.443, 12.907], [8.198, 4.75, 6.16], [9.816, 9.944, 7.165], [5.176, 10.099, 6.523], [4.969, 8.501, 6.745], [7.59, 0.715, 6.056], [5.174, 1.894, 15.272], [6.808, 6.229, 9.85], [8.616, 7.689, 7.289], [7.968, 3.051, 12.72], [1.111, 4.152, 12.152], [9.853, 9.531, 12.02], [2.608, 6.528, 8.42], [7.846, 3.944, 10.244], [9.007, 10.452, 5.84], [5.342, 0.904, 13.974], [3.519, 2.536, 9.477], [7.756, 0.37, 9.936], [4.534, 9.595, 12.069], [3.49, 7.952, 6.3], [4.269, 8.007, 12.065], [8.638, 9.789, 10.91], [8.931, 1.428, 9.547], [2.748, 0.042, 13.692], [8.546, 9.016, 5.088], [7.734, 5.663, 12.206], [6.987, 0.029, 8.44], [0.841, 7.789, 6.944], [8.214, 6.169, 5.318], [1.482, 3.083, 5.713], [3.95, 7.329, 10.614], [1.941, 5.526, 16.824], [6.249, 7.796, 6.007], [5.566, 3.624, 6.962], [2.206, 3.414, 9.57], [9.654, 7.584, 17.742], [0.839, 0.301, 9.214], [2.477, 4.132, 6.481], [10.492, 2.224, 7.657], [6.679, 2.13, 15.883], [3.295, 7.365, 13.14], [2.576, 8.994, 9.263], [5.265, 4.838, 11.711], [5.664, 2.043, 7.275], [4.088, 3.887, 6.334], [4.992, 8.235, 8.334], [1.093, 9.343, 9.776], [6.736, 4.058, 5.914], [2.17, 4.421, 10.892], [9.41, 3.754, 5.73], [3.486, 0.045, 21.601], [8.784, 0.07, 19.558], [2.074, 5.302, 22.086], [3.173, 5.973, 15.83], [2.392, 5.284, 20.009], [8.694, 1.803, 23.565], [8.696, 8.799, 23.566], [4.833, 0.63, 19.123], [0.958, 0.052, 21.8], [6.21, 3.553, 21.801], [0.636, 8.803, 23.612], [4.756, 7.485, 16.389], [9.99, 0.051, 23.193], [8.279, 4.746, 17.314], [3.488, 8.612, 17.545], [2.074, 8.801, 22.086], [9.604, 1.999, 15.417], [8.695, 5.303, 23.568], [1.673, 1.242, 15.485], [3.041, 0.107, 19.475], [7.524, 1.741, 19.888], [7.666, -0.026, 17.762], [7.318, 5.385, 19.916], [6.373, 3.263, 18.334], [6.629, 7.247, 19.282], [8.366, 8.886, 16.621], [8.738, 7.046, 21.608], [3.444, 8.799, 23.559], [8.738, 0.047, 21.609], [0.636, 1.802, 23.613], [3.409, 7.025, 19.405], [5.012, 8.124, 19.769], [0.154, 1.292, 16.866], [6.21, 0.054, 21.8], [3.485, 3.549, 21.602], [0.957, 3.552, 21.798], [4.738, 7.052, 23.187], [4.568, 8.999, 15.18], [7.326, 8.803, 22.093], [2.072, 1.803, 22.085], [7.654, 8.849, 19.908], [5.884, 1.802, 23.614], [10.453, 9.707, 19.251], [8.901, 7.064, 15.36], [2.077, 1.82, 19.914], [4.737, 0.051, 23.186], [9.99, 3.551, 23.192], [0.953, 8.657, 17.893], [2.244, 8.702, 19.832], [0.959, 7.051, 21.799], [6.211, 7.053, 21.802], [8.317, 3.702, 19.283], [4.738, 3.551, 23.186], [5.884, 5.301, 23.614], [6.693, 7.8, 17.258], [2.988, 10.042, 15.901], [5.743, 6.256, 14.954], [7.324, 1.803, 22.092], [3.443, 1.8, 23.556], [3.445, 5.303, 23.557], [0.638, 5.3, 23.612], [9.99, 7.051, 23.192], [10.075, 9.933, 16.664], [1.382, 3.715, 19.394], [3.487, 7.047, 21.601], [4.902, 6.105, 18.096], [7.733, 9.551, 14.861], [8.735, 3.55, 21.609], [7.325, 5.302, 22.094], [5.884, 8.804, 23.614], [6.205, 1.35, 18.012], [9.766, 1.966, 18.57], [10.057, 4.554, 11.752], [4.483, 1.085, 16.497], [6.155, 4.561, 16.599], [3.904, 5.153, 13.717], [1.809, 6.692, 17.965], [0.855, 7.212, 14.154], [1.16, 1.192, 13.727], [7.476, 7.616, 13.822], [9.473, 5.993, 16.817], [10.145, 4.512, 19.264], [4.646, 3.392, 14.995], [8.09, 1.276, 14.109], [1.544, 8.618, 15.727], [3.925, 1.773, 12.083], [2.006, 4.05, 17.505], [5.271, 2.693, 10.693], [5.839, 7.374, 12.142], [1.623, 5.22, 13.27], [1.196, 2.687, 12.768], [1.939, 0.116, 17.705]]}, "notes_on_the_results": {"known_limit": "Where our DFT code holds a lanthanide's 4f shell in the core, it uses pslibrary's PAW files with an added f projector. That projector was set by agreement with VASP, so a repeat in VASP isn't wholly independent. "}, "run_times": ["melt and quench of 2 cells with the learned potential PET-MAD, 64 runs (164 atoms): 3,313 to 5,301 s each on 4 vCPUs (AMD EPYC, Intel Xeon).", "r²SCAN relaxation in our DFT code, 128 runs (164 atoms): 157 to 1,051 s each on 16 vCPUs (AMD EPYC, Intel Xeon).", "HSE06 single point in our DFT code, 4 runs (164 atoms): 526 to 1,251 s each on 16 vCPUs (AMD EPYC, Intel Xeon)."]}